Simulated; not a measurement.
{"formula": "Sr2GeO4", "space_group": "Pna2_1", "property": "point defect", "of": {"defect": "interstitial O"}, "method": {"name": "r²SCAN supercell at one k-point, searched from several starting structures in PBEsol, relaxed in VASP, given its energies by single points in our DFT code, corrected for its size, and set against HSE06's band edges", "program": "VASP 6.6.1 for the supercells' structures, with our DFT code for their energies, our DFT code for the band edges and the permittivity, and pydefect 0.10.1 for the correction", "known_error": "This sort of defect wasn't checked systematically, but donors' levels deeper than 0.1 eV were 0.4 eV from measured ones on average, and anion vacancies' 0.6 eV; formation energies were 0.5 eV off for Schottky and Frenkel pairs, nearly all in halides, and a like calculation of neutral oxygen vacancies was 0.8 eV off. All those tests but the oxygen vacancies' had VASP's energies for the supercells, and not our DFT code's. The cells weren't relaxed again in our DFT code, which would usually change the energies only slightly."}, "notes": ["Charges from +2 to −2 were calculated, in a supercell of 112 atoms whose images lie 11.5 Å apart. There, at one mean-value k-point, away from Γ, VASP relaxed 17 defect structures with PBEsol, and then, with r²SCAN, the best at each charge that the defect held. A relaxation stops, often at its first step in the second functional, once it is predicted to gain under 4 meV more in the first or 8 meV in the second, and that gain is counted. One that runs out of steps may have up to 50 meV left. The size correction (after Kumagai and Oba) uses a static permittivity of 12.1 to 13.5 by axis.", "The remaining notes are on the crystal's structure and ground state.", "The gap in r²SCAN is typically 20 to 30% too narrow, by our tests."], "structure": {"cell": {"a": 14.306, "b": 5.877, "c": 9.936}, "sites": [["Sr", "4a", 0.0442, 0.2237, 0], ["Sr", "4a", 0.1209, 0.203, 0.3672], ["Sr", "4a", 0.1286, 0.728, 0.7721], ["Sr", "4a", 0.2035, 0.7088, 0.142], ["Ge", "4a", 0.0207, 0.2723, 0.6536], ["Ge", "4a", 0.2355, 0.7188, 0.486], ["O", "4a", 0.005, 0.0458, 0.7651], ["O", "4a", 0.0301, 0.4782, 0.2221], ["O", "4a", 0.0433, 0.7865, 0.0051], ["O", "4a", 0.1232, 0.82, 0.5186], ["O", "4a", 0.1364, 0.3313, 0.6134], ["O", "4a", 0.2025, 0.1444, 0.135], ["O", "4a", 0.2038, 0.4652, 0.9305], ["O", "4a", 0.2478, 0.5074, 0.3624]], "relaxed_in": "r²SCAN", "starting_structure": "a calculated one from the Materials Project"}, "values": {"host_band_gap_eV": 5.47, "stable_charges": [2, 1, 0, -2], "further_charges_may_be_stable": true, "transition_levels": [{"charges": "+2/+1", "above_valence_band_eV": 0.49, "below_conduction_band_eV": 4.98}, {"charges": "+1/0", "above_valence_band_eV": 1.0, "below_conduction_band_eV": 4.47}, {"charges": "0/-2", "above_valence_band_eV": 2.5, "below_conduction_band_eV": 2.97}], "formation_energy_with_fermi_level_at_valence_band_top_eV": {"+2": 0.58, "+1": 1.06, "0": 2.07, "-1": 4.65, "-2": 7.07}, "formation_energy_with_fermi_level_in_mid_gap_eV": 1.6, "growth_for_these_energies": {"favours_the_defect": "most", "chemical_potentials_from_elements_at_0_K_eV": {"O": -1.1}, "in_equilibrium_with": ["O₂ gas at 1000 K and 1 bar"]}, "opposite_growth": {"chemical_potentials_from_elements_at_0_K_eV": {"O": -3.66}, "in_equilibrium_with": ["elemental Ge", "solid SrO from the Materials Project"], "adds_to_formation_energy_eV": 2.56}, "unpaired_electrons": {"+2": 0, "+1": 1, "0": 0, "-2": 0}}, "ground_state": {"method": "r²SCAN", "program": "our DFT code", "energy_above_hull_meV_per_atom": 0, "magnetic_order": "none"}, "notes_on_the_results": {"notes": ["Aligned by the mean electrostatic potential, HSE06's valence-band top lies 0.80 eV below r²SCAN's, and its conduction-band bottom 0.21 eV above r²SCAN's, whose gap is 4.46 eV with the supercell's settings. Unless it is said below, a deep level stays put while those edges move, so its depth changes by that edge's shift.", "The formation energies and levels are from single points in our DFT code with r²SCAN, at the same k-point, on the structures that VASP relaxed: the perfect cell's and the defect's at charges of +2, +1, 0, −1 and −2. The elements' energies are our DFT code's too, as the chemical potentials are. The structures, the spins, the orbitals that decide which states count and the relaxation that follows a capture are VASP's. So are r²SCAN's own gap and band edges above, and the energy by which the perfect crystal traps a carrier, which therefore compares only roughly with the energies here.", "The level (0/−2) takes more than one electron at once, but there the charge −1 lies 0.08 eV higher, so near that a negative U isn't shown.", "At a charge of −2, it has 1 Ge at 1.84 Å and 3 Sr at 2.40 to 2.57 Å, and 2 O atoms have moved 0.7 to 0.8 Å away from it. At a charge of 0, it has 1 O at 1.51 Å. At a charge of +1, with one unpaired electron and 67% of the atoms' spin on two O, it has 1 O at 1.42 Å. At a charge of +2, it has 2 O at 1.41 to 1.54 Å.", "From its element at 0 K, whatever else that would form, it costs 1.10 eV less.", "At a charge of 0 the defect can capture an electron from the conduction-band bottom, which frees 2.89 eV. Its luminescence isn't settled, since with the atoms held the charge of −1 didn't stay on the defect, so these numbers are only for information. The atoms then rearrange, by 24.7 amu^½ Å in mass-weighted distance, and give 3.47 eV to phonons, which is more than that, so it gives off no light. Of that relaxation, 0.21 eV is the correction for the cell's size, mostly for the ions' polarisation beyond it. The motion and its forces are only those within the cell. An atom moves by 1.5 Å or more, so that distance is too long if a like site lies nearer. By the forces that set off that motion, the phonons' mean energy is 5 meV, and so the Huang–Rhys factor is 659. The two states' parabolas cross 0.02 eV up, which is the classical barrier to capture without light. Any error in HSE06's gap passes into these energies. This capture is at the level (0/−1), 2.58 eV above the valence-band top and 2.89 eV below the conduction-band bottom. That isn't among the levels above, since the state at a charge of −1 misses being stable by 0.08 eV where it comes nearest. In that state, with one unpaired electron and 89% of the atoms' spin on two O, it has 1 Ge at 1.88 Å, 1 O at 2.15 Å and 3 Sr at 2.55 to 2.79 Å.", "O₂ is taken as no richer than at 1000 K and 1 bar, and all else is at 0 K. With the Fermi level less than 1.93 eV below the conduction-band bottom its energy is below zero, so it would form until it had pushed the Fermi level back.", "The level (+2/+1) lies inside r²SCAN's own valence band, and would leave the gap if it moved with that edge to HSE06's. By this method, the last hole at a charge of +2 and +1 is bound hardly more deeply, if at all, than one that traps itself in the perfect crystal, which gains 1.09 eV with its self-interaction avoided. So it may belong or pass to the host, and those charges may not be stable. Each charge's spin was chosen in PBEsol, at a k-point that splits degenerate levels, so a higher one may be the true one. Only its likeliest places were calculated, so a lower one may have been missed. Only the nearest neighbours are listed, so longer bonds may be left out. HSE06 often makes so wide a gap too narrow, by a few tenths of an eV or, in the widest, by over 2 eV, so levels may lie further from one edge or both than is given, and one just inside the true gap may be missed. The edges' error also passes into the formation energies of charged states, and of those with a shallow or localised carrier."]}, "run_times": {"this_property": ["Our DFT code, r²SCAN single point, 7 runs: from 36 s (56 atoms, 12 k-points) to 5.1 min (113 atoms, 1 k-point, spin-polarised, charged cell) on 4 vCPUs, summing to 19 min.", "Our DFT code, HSE06 single point (56 atoms, 8 k-points): 2.8 min on 32 vCPUs (AMD EPYC).", "Our DFT code, r²SCAN single point with band energies (56 atoms, 30 k-points, bands at 4 k-points): 22 s on 16 vCPUs (AMD EPYC).", "Our DFT code, r²SCAN DFPT Γ-point phonons, permittivity and Born charges with their ground state (56 atoms, 12 k-points, further k-points of its own for the field's response): 6.8 min on 16 vCPUs (AMD EPYC).", "pydefect, finite-size charge corrections, 18 runs: 2 to 3 s each on 4 vCPUs, summing to 39 s.", "Its runs, timed or not, include those on the perfect crystal, and any on an element, but not those behind its hull of competing phases."]}}